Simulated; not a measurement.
{"material": "amorphous Ge₁₈Si₁₂Te₇₀", "nominal_atomic_percent": {"Ge": 18.0, "Si": 12.0, "Te": 70.0}, "how_its_cells_were_made": "A learned potential (a NEP) cooled 6 melts of about 100 atoms (starting temperature 1200 K) at 0.7 K/ps, under 0.3 GPa, and another, PET-MAD, annealed them. VASP, in r²SCAN+rVV10 without spin, then relaxed each glass's atoms and volume at 0 K. The melts were cooled under a load, which was chosen to bring six trial glasses near their measured densities. So fast a quench leaves more disorder than a real glass has, and the composition may really crystallise or unmix.", "cells": 6, "density": {"method": "The volume that VASP's r²SCAN+rVV10 gave after the learned potential's quench.", "known_error": "It was about 4% under the measured density in 32 chalcogenide glasses and films.", "g_per_cm3": 5.02}, "thermal_conductivity": {"method": "Calculated by the harmonic theory of Allen and Feldman, in r²SCAN+rVV10 without spin, by our plane-wave PAW DFT code. That relaxed each cell's atoms again at its volume, to 0.003 eV/Å, and found its force constants by perturbation theory, at 300 eV and Γ. They were interpolated to 4×4×4 wavevectors, with the long-ranged forces of the Born charges. Those forces are left out in cell 4, where the filled and empty levels at that k-point, which may be a defect's, lie within 0.5 eV, and the levels there are smeared by 0.05 eV. A mode's diffusivity sums its couplings to the others by the heat flux, and we gave that sum's delta function a Gaussian's standard deviation of 0.3 meV, which is four spacings of the lower half of the modes. The modes have Bose–Einstein statistics, and the structure is frozen at every temperature. Anharmonicity, the long free paths of sound waves, any electrons' heat and a film's interfaces are left out.", "known_error": "It usually reads low, and it failed its check on changes. For about 35 chalcogenide glasses and films at room temperature, it gave a median of about 0.75 of the measured value, and 0.6 to 1.15 for eight in ten. Most bulk selenides read about 0.7, as did Ge₂Sb₂Te₅, the best-measured film, while one laboratory's films and two Te-rich glasses mostly read high. It followed the changes among bulk Ge–Ga–Se glasses, but among like tellurides it did worse than assuming none. Other temperatures are unchecked, and many such glasses soften or crystallise below 600 K.", "numerical_tests": "In tests on about ten chalcogenide cells, another k-point moved the value at 300 K by up to 4%, and the recommended 500 eV by about 1% at most. Leaving out the Born charges' forces lowered it by 2 to 6%. VASP's force constants, with our own sum, gave 7% more in one cell. Twice the atoms moved GeSe₂'s by −1 ± 3%.", "cautions": ["Some of these results are doubtful; see the notes after them."], "at_300_k_w_per_m_k": 0.121, "its_standard_error_over_the_cells": 0.002, "by_cell_at_300_k_w_per_m_k": {"1": 0.126, "2": 0.117, "3": 0.125, "4": 0.116, "5": 0.126, "6": 0.119}, "thermal_diffusivity_at_300_k_mm2_per_s": 0.108, "by_temperature_w_per_m_k": {"100 K": 0.115, "150 K": 0.119, "200 K": 0.12, "250 K": 0.121, "300 K": 0.121, "400 K": 0.122, "500 K": 0.122, "600 K": 0.122}, "notes_on_the_results": {"cautions": ["In cell 1, halving or doubling the Gaussian changes the value at 300 K by 11%.", "In cell 1, halving or doubling the Gaussian changes the value at 100 K by 11%."]}}, "minimum_thermal_conductivity": {"method": "Cahill and Pohl's formula, for comparison, with the speeds of sound from Voigt's averages of VASP's r²SCAN+rVV10 elastic constants. For those a learned potential proposed how the ions follow a strain.", "known_error": "It reads high. For about 35 chalcogenides, the value at 300 K was a median 1.3 times the measured one, and 1.1 to 2.1 for eight in ten. Such cells' Young's moduli average about 14% under the measured ones, so the speeds are probably a little low.", "longitudinal_and_transverse_speeds_km_per_s": [2.23, 1.25], "at_300_k_w_per_m_k": 0.24, "at_high_temperature_w_per_m_k": 0.25}, "thermodynamics": {"method": "Our harmonic sums over the same r²SCAN+rVV10 modes of our DFT code, at constant volume.", "known_error": "They weren't checked against measurements. They leave out anharmonicity, expansion, the glass transition and the configurational entropy.", "heat_capacity_j_per_g_k": {"100 K": 0.176, "150 K": 0.201, "200 K": 0.214, "250 K": 0.221, "300 K": 0.225, "400 K": 0.229, "500 K": 0.232, "600 K": 0.233}, "vibrational_entropy_at_300_k_j_per_k_and_mole_of_atoms": 45.3, "zero_point_energy_mev_per_atom": 23.8}, "vibrations": {"method": "Our sums over the same harmonic r²SCAN+rVV10 modes and Allen–Feldman diffusivities of our DFT code, with the cells pooled. A participation ratio is 1 where all atoms share a mode's energy equally.", "known_error": "They weren't checked against measurements. In four cells of various glasses, VASP's wavenumbers agreed within about 5 cm⁻¹ (root mean square). So small a cell describes the lowest band poorly, and overstates a localised mode's participation ratio.", "columns": ["per cent of the modes", "their mean diffusivity in mm²/s", "per cent of the conductivity at 300 K", "their mean participation ratio at Γ", "per cent of the infrared intensity at Γ, by the Born charges of cells 1, 2, 3, 5 and 6"], "by_wavenumber_per_cm": {"0 to 50": [21.4, 0.269, 55.9, 0.41, 5.6], "50 to 100": [32.9, 0.12, 38.3, 0.39, 14.3], "100 to 150": [15.0, 0.025, 3.5, 0.14, 15.7], "150 to 200": [9.6, 0.01, 0.8, 0.06, 11.0], "200 to 250": [9.1, 0.009, 0.7, 0.05, 12.8], "250 to 300": [1.1, 0.003, 0.0, 0.02, 3.3], "300 to 350": [5.9, 0.009, 0.4, 0.03, 21.9], "350 to 400": [4.8, 0.008, 0.3, 0.03, 15.1], "400 to 450": [0.1, 0.0, 0.0, 0.02, 0.1], "450 to 500": [0.2, 0.0, 0.0, 0.02, 0.1]}}, "dielectric_response": {"method": "Perturbation theory in r²SCAN+rVV10 by our DFT code, on one shifted k-point, with the ions' part from the harmonic modes at Γ. One soft mode can dominate that part in a cell, so these are medians over cells 1, 2, 3, 5 and 6.", "known_error": "These weren't checked against measurements, and defect levels in a quenched cell's gap can inflate them. In 99 chalcogenide cells the electronic constant was a median 6% above that of a method in VASP, and the static one 9%. In cells 1, 2, 3, 5 and 6, the program warned that the k-points may be too few for this response.", "electronic_dielectric_constant": 13.6, "static_dielectric_constant": 25.4, "mean_born_charges_e": {"Ge": 2.19, "Si": 1.97, "Te": -0.89}}, "run_times": ["r²SCAN+rVV10 relaxation, perturbation theory with a field and Allen–Feldman sums in our DFT code, 5 runs (100 atoms): 2,716 to 4,210 s each on 16 vCPUs (AMD EPYC).", "r²SCAN+rVV10 relaxation, perturbation theory and Allen–Feldman sums in our DFT code (100 atoms): 2,697 s on 16 vCPUs (AMD EPYC)."]}